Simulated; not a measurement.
{"formula": "Li6FeBr6Cl2", "space_group": "I4/mmm", "property": "electric field gradients and quadrupole couplings", "method": {"name": "r²SCAN+U (U = 2.5 eV on Fe)", "program": "dft", "known_error": "In our tests on 74 crystals, none a known magnet or with a U, 83 quadrupole couplings lay typically 10% from the measured ones, but small ones can be far off, and in four salts with nearly degenerate d orbitals Fe's Mössbauer splittings were mostly 1.6 to 3 times too large."}, "notes": ["The gradients are for atoms at rest. Vzz is the tensor's principal value of largest size. A coupling is the size of eQVzz/h, for the isotope's tabulated quadrupole moment Q (Stone, IAEA, INDC(NDS)-0833, 2021). A site's number counts its element's sites in the structure's order.", "The gradients are those of the magnetic state, whose order, uneven filling of the orbitals or slight distortion can give a site a gradient or an asymmetry that the structure's symmetry forbids. Where it makes a site's atoms differ, the largest is given. An NQR line leaves out the hyperfine field of that order, which would split it.", "The remaining notes are on the crystal's structure and ground state.", "In our tests on five chlorides and bromides, the gap in r²SCAN with a U was up to 1.5 eV too narrow.", "r²SCAN+U can choose the wrong magnetic order, or give one to a crystal that really has none.", "With a U, an order of the d orbitals can distort a crystal far more than it really does."], "caution": "Some of these results are doubtful; see the notes after them.", "structure": {"cell": {"a": 7.61, "c": 10.809}, "sites": [["Li", "4c", 0, 0.5, 0], ["Li", "8f", 0.25, 0.25, 0.25], ["Fe", "2a", 0, 0, 0], ["Br", "4e", 0, 0, 0.2456], ["Br", "8h", 0.2445, 0.2445, 0], ["Cl", "4d", 0, 0.5, 0.25]], "relaxed_in": "r²SCAN+U (U = 2.5 eV on Fe)", "starting_structure": "a calculated one, made by putting other elements into a structure from the Materials Project or the Crystallography Open Database and relaxing it with the learned potential PET-OMat"}, "values": {"sites": {"Li1": {"Vzz_1e21_V_per_m2": -0.007, "asymmetry": 0.04, "isotope": "7Li", "quadrupole_coupling_size_MHz": 0.0069, "highest_NQR_line_MHz": 0.0034}, "Li2": {"Vzz_1e21_V_per_m2": -0.007, "asymmetry": 0.97, "isotope": "7Li", "quadrupole_coupling_size_MHz": 0.0072, "highest_NQR_line_MHz": 0.0042}, "Fe": {"Vzz_1e21_V_per_m2": 20.3, "asymmetry": 0.04}, "Br1": {"Vzz_1e21_V_per_m2": 4.17, "asymmetry": 0.43, "isotope": "79Br", "quadrupole_coupling_size_MHz": 31.1, "highest_NQR_line_MHz": 16.0}, "Br2": {"Vzz_1e21_V_per_m2": 5.38, "asymmetry": 0.19, "isotope": "79Br", "quadrupole_coupling_size_MHz": 40.2, "highest_NQR_line_MHz": 20.2}, "Cl": {"Vzz_1e21_V_per_m2": -0.117, "asymmetry": 0.17, "Vzz_axis": "at right angles to c", "isotope": "35Cl", "quadrupole_coupling_size_MHz": 0.231, "highest_NQR_line_MHz": 0.116}}}, "ground_state": {"method": "r²SCAN+U", "program": "dft", "energy_above_hull_meV_per_atom": 15, "magnetic_order": "antiferromagnetic"}, "notes_on_the_results": {"notes": ["By Löwdin's projections, Cl's p orbital along the axis of Vzz holds 1.92 electrons, and the two across it 1.92 each on average. These counts move charge from anions to cations, so they compare only between sites with like neighbours, and to about 0.03 electron. In our tests an imbalance of under 0.2 electron followed the gradient poorly.", "Where the asymmetry is near 1, Vzz's sign and axis say little.", "The remaining notes are on the crystal's structure and ground state.", "The crystal's structure is within 0.1 Å of space group Fm-3m.", "The crystal's relaxation began in space group Fm-3m with 15 atoms in the primitive cell, and didn't keep that symmetry.", "The electrons with a U may settle in several states, and this is the lowest that a search found in this cell."]}, "run_times": {"this_property": ["r²SCAN+U single point with electric field gradients (30 atoms, 64 k-points, spin-polarised): 29 s on 16 vCPUs (Intel Xeon).", "r²SCAN+U single point (30 atoms, 64 k-points, spin-polarised): 28 s on 16 vCPUs (Intel Xeon).", "Together these used 15 vCPU-minutes."]}}